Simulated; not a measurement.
{"formula": "CaSn", "space_group": "Cmcm", "property": "electron–phonon coupling and superconductivity", "method": {"name": "Harmonic phonons and their coupling to the electrons by linear response in r²SCAN, without spin–orbit coupling, and then the isotropic Eliashberg equations, with an assumed μ* of 0.13, the conventional value (arXiv:cond-mat/9604124), which we take at the phonons' root mean square energy", "program": "dft", "known_error": "In our tests on 39 superconductors it gave 0.3 to 5.5 times the measured transition temperature, and typically 1.3 times, on 20 its λ was typically 1.5 times the value inferred from experiment, and a few metals that hardly superconduct, or don't, got transitions of up to 12 K."}, "notes": ["The mesh of phonons stands for a supercell 12 Å wide. The electrons' smearing of 0.4 eV, with which the phonons were calculated, can hide a weak charge-density wave. For the sums over the Fermi surface, the phonons and their coupling were interpolated onto a much denser mesh.", "A transition temperature of zero means that none was found down to 0.1 K."], "caution": "Some of these results are doubtful; see the notes after them.", "values": {"electron_phonon_coupling_lambda": 0.29, "lambda_by_the_element_that_moves": {"Ca": 0.12, "Sn": 0.17}, "three_lowest_branches_share_of_lambda_percent": 39, "most_strongly_coupled_share_of_the_zone_that_gives_half_of_lambda_percent": 34, "superconducting_temperature_K": 0.0, "superconducting_temperature_at_other_mu_star_K": {"0.10": 0, "0.16": 0}, "superconducting_temperature_anisotropic_K": 0.0, "sommerfeld_coefficient_with_phonon_enhancement_mJ_per_K2_per_mol_of_formula_units": 2.3, "states_of_both_spins_at_fermi_level_per_eV_per_atom": 0.39, "plasma_energy_eV": 2.9, "root_mean_square_fermi_speed_1e6_m_per_s": 0.5, "coupling_weighted_logarithmic_mean_phonon_energy_meV": 12, "coupling_weighted_root_mean_square_phonon_energy_meV": 14, "lambda_times_mean_square_phonon_energy_meV2": 61, "phonon_energy_below_which_half_of_lambda_lies_meV": 12, "highest_phonon_energy_meV": 23}, "structure": {"cell": {"a": 4.818, "b": 11.522, "c": 4.37}, "sites": [["Ca", "4c", 0, 0.1335, 0.25], ["Sn", "4c", 0, 0.4155, 0.25]], "relaxed_in": "r²SCAN", "starting_structure": "a calculated one from the Materials Project"}, "ground_state": {"method": "r²SCAN", "program": "dft", "energy_above_hull_meV_per_atom": 0, "magnetic_order": "none"}, "notes_on_the_results": {"notes": ["The density of states is averaged over much less than 0.1 eV, and a mean over that range differs from it.", "With an eighth of the points on the mesh for the Fermi surface, λ comes out 3% higher. The full mesh's density of states is within 3% of the converged one. The phonons' own mesh wasn't refined. The phonons were calculated directly at none of the wavevectors that would double the primitive cell, so an instability there could be missed."]}, "run_times": {"this_property": ["r²SCAN single point (4 atoms, 80 k-points): 7 s on 4 vCPUs (AMD EPYC).", "r²SCAN relaxation (4 atoms, 336 k-points, 3 steps): 15 s on 4 vCPUs (AMD EPYC).", "r²SCAN relaxation (4 atoms, 1,760 k-points, 4 steps): 12 s on 16 vCPUs (AMD EPYC).", "r²SCAN DFPT electron–phonon coupling with its ground state, Boltzmann resistivity and Eliashberg equations (4 atoms, 405 k-points, 15-point q-mesh, 7,680-point fine k- and q-mesh): 21 min on 60 vCPUs (AMD EPYC).", "Together these used 21 vCPU-hours."]}}